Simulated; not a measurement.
{"formula": "CaTiGe2O7", "space_group": "C2", "property": "lattice thermal conductivity", "of": {"temperature_K": 300}, "method": {"name": "harmonic phonons by finite displacements in r²SCAN", "program": "Our DFT code for the forces and phonopy 4.13 for the interpolation, with our own scripts for the force constants and sums", "known_error": "In our tests of r²SCAN, 11 of 136 crystals with a measured structure had an imaginary mode, and in 7 crystals whose lowest mode was at 20i to 73i cm⁻¹, VASP's lay within 9 cm⁻¹ of it."}, "notes": ["Wavevectors q are in the reciprocal axes of the conventional cell.", "The remaining notes are on the crystal's structure and ground state.", "In a wide-gap oxide of Ti, V, Nb, Ta, Mo or W, the gap in r²SCAN is typically 0 to 15% below the measured edge of absorption, by our tests."], "values": {"conductivity_W_per_m_K": null}, "structure": {"cell": {"a": 6.869, "b": 8.44, "c": 4.776, "beta": 100.44}, "sites": [["Ca", "2a", 0, 0, 0], ["Ti", "2a", 0, 0.5968, 0], ["Ge", "4c", 0.2222, 0.2732, 0.4259], ["O", "2b", 0, 0.1869, 0.5], ["O", "4c", 0.1097, 0.7848, 0.2598], ["O", "4c", 0.1705, 0.4493, 0.2317], ["O", "4c", 0.2182, 0.6253, 0.8014]], "relaxed_in": "r²SCAN", "starting_structure": "a calculated one from the Alexandria database"}, "ground_state": {"method": "r²SCAN", "program": "our DFT code", "energy_above_hull_meV_per_atom": 29, "magnetic_order": "none"}, "notes_on_the_results": {"notes": ["No conductivity was calculated, since the Boltzmann equation needs every phonon to be real.", "There are imaginary modes at 1 of the 7 wavevectors that were calculated. The lowest calculated mode is 24i cm⁻¹ at q = (0, 2/5, 0). It has 63% of its kinetic energy on Ca, 18% on O and 14% on Ge. Ca moves furthest. So the crystal would probably distort at 0 K, unless zero-point motion prevents it. Heat can make such a structure stable, which harmonic phonons can't show."]}, "run_times": {"this_property": ["Our DFT code, r²SCAN single point, 156 runs: from 10 s (11 atoms, 75 k-points) to 37 s (22 atoms, 48 k-points) on 4 vCPUs (AMD EPYC), summing to 65 min.", "Our DFT code, r²SCAN single point, 18 runs (55 atoms, 15 k-points): 16 to 21 s each on 16 vCPUs (AMD EPYC), summing to 5.3 min.", "Our DFT code, r²SCAN DFPT permittivity and Born charges with their ground state (11 atoms, 75 k-points, further k-points of its own for the field's response): 17 s on 16 vCPUs (AMD EPYC).", "phonopy, phonon spectrum and thermal properties from given force constants (11 atoms): 4 s on 4 vCPUs (AMD EPYC).", "phonopy, phonon density of states from given force constants (11 atoms): 2 s on 4 vCPUs (AMD EPYC).", "Together these used 5.8 vCPU-hours."]}}